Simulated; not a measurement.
{"formula": "C15H10Cl2O", "space_group": "P-1", "property": "relaxed structure and formation energy", "method": {"name": "r²SCAN+rVV10", "program": "dft", "known_error": "On molecular and organic crystals with hydrogen in our tests, none with a Hubbard U, it put 14 formation energies 0.1 eV per atom below their measured enthalpies, and made volumes 5% too small, on average. Its competing phases and elements may have used any of our builds. Put on one zero, their energies agreed within 0.13 meV per atom in nine of ten, but about one magnetic run in fifty ended in another state."}, "notes": ["The hull is built from a list of measured and predicted phases of these elements, in the same method. Most of those were relaxed by a learned potential and then loosely by DFT, which in a few left the potential's cell as it was.", "The formation energy leaves out zero-point energy, which matters with so much hydrogen.", "The cohesive energy is relative to free atoms, and not to free molecules.", "An organic compound can lie far above the hull and still keep, since its bonds change only over high barriers.", "The groups are judged by their atoms' distances, and leave out bonds to metals.", "A label such as C1 counts that element's sites, in the structure's order.", "The formation energy is relative to graphite, H₂ molecules, O₂ molecules and Cl₂ molecules.", "Our list of phases has no other structure of this formula, so none was compared.", "In a crystal of molecules, the gap in r²SCAN+rVV10 was typically 35 to 45% narrower than by G₀W₀ in our tests."], "structure": {"cell": {"a": 5.83, "b": 7.149, "c": 14.552, "alpha": 102, "beta": 95.1, "gamma": 93.11}, "sites": [["C", "2i", -0.0008, 0.206, 0.4623], ["C", "2i", 0.0163, 0.0714, 0.2918], ["C", "2i", 0.0684, 0.6373, 0.3773], ["C", "2i", 0.0838, 0.0309, 0.7951], ["C", "2i", 0.1025, 0.519, 0.2084], ["C", "2i", 0.114, 0.903, 0.6309], ["C", "2i", 0.152, 0.7069, 0.4679], ["C", "2i", 0.1977, 0.5436, 0.3025], ["C", "2i", 0.2217, 0.4368, 0.1338], ["C", "2i", 0.3099, 0.1116, 0.8071], ["C", "2i", 0.3416, 0.9827, 0.642], ["C", "2i", 0.4161, 0.477, 0.3202], ["C", "2i", 0.4365, 0.0878, 0.7297], ["C", "2i", 0.4381, 0.3744, 0.1539], ["C", "2i", 0.465, 0.6089, 0.7535], ["H", "2i", 0.0666, 0.4318, 0.8063], ["H", "2i", 0.1118, 0.3432, 0.6426], ["H", "2i", 0.1476, 0.4189, 0.0614], ["H", "2i", 0.1921, 0.134, 0.3009], ["H", "2i", 0.3332, 0.7016, 0.491], ["H", "2i", 0.2988, 0.664, 0.7401], ["H", "2i", 0.3849, 0.1904, 0.8759], ["H", "2i", 0.3884, 0.8485, 0.2614], ["H", "2i", 0.445, 0.9654, 0.583], ["H", "2i", 0.4928, 0.4909, 0.3922], ["O", "2i", 0.2112, 0.222, 0.4779], ["Cl", "2i", 0.0729, 0.9393, 0.1074], ["Cl", "2i", 0.4094, 0.7295, 0.9381]], "relaxed_in": "r²SCAN+rVV10", "before_relaxation": {"source": "a measured one from the Crystallography Open Database", "space_group": "P-1", "cell": {"a": 5.888, "b": 7.333, "c": 14.675, "alpha": 102.82, "beta": 95, "gamma": 92.93}, "sites": [["C", "2i", 0.0008, 0.2095, 0.4623], ["C", "2i", 0.0165, 0.0748, 0.2916], ["C", "2i", 0.0699, 0.6387, 0.3766], ["C", "2i", 0.0841, 0.0275, 0.7948], ["C", "2i", 0.1078, 0.5221, 0.2071], ["C", "2i", 0.1108, 0.8996, 0.6305], ["C", "2i", 0.1484, 0.702, 0.4668], ["C", "2i", 0.1992, 0.5449, 0.3006], ["C", "2i", 0.2262, 0.4397, 0.1329], ["C", "2i", 0.3064, 0.1087, 0.8061], ["C", "2i", 0.3348, 0.9799, 0.6413], ["C", "2i", 0.414, 0.4774, 0.3182], ["C", "2i", 0.4296, 0.0849, 0.7286], ["C", "2i", 0.4386, 0.3757, 0.153], ["C", "2i", 0.4675, 0.6083, 0.7553], ["H", "2i", 0.039, 0.4357, 0.8058], ["H", "2i", 0.0857, 0.3439, 0.6403], ["H", "2i", 0.1635, 0.4271, 0.0698], ["H", "2i", 0.1696, 0.1269, 0.298], ["H", "2i", 0.3041, 0.69, 0.4861], ["H", "2i", 0.3235, 0.6555, 0.743], ["H", "2i", 0.3724, 0.179, 0.8657], ["H", "2i", 0.419, 0.8591, 0.2649], ["H", "2i", 0.4223, 0.9629, 0.589], ["H", "2i", 0.4787, 0.4906, 0.3811], ["O", "2i", 0.2088, 0.225, 0.4782], ["Cl", "2i", 0.0708, 0.9424, 0.1078], ["Cl", "2i", 0.4099, 0.7293, 0.9392]]}}, "values": {"formation_energy_eV_per_atom": -0.069, "energy_above_hull_meV_per_atom": 218, "cohesive_energy_eV_per_atom": 5.23, "band_gap_eV": 2.26, "gap_is_direct": false, "least_direct_gap_eV": 2.28, "density_g_per_cm3": 1.56, "volume_Å3_per_atom": 10.52, "magnetic_order": "none", "covalent_groups_of_non_metals_per_formula_unit": {"C15H10Cl2O": 1}, "dimensions_of_bonding": 0, "is_polar": false, "nearest_neighbours_Å": {"C–H": 1.08, "C–O": 1.23, "C–C": 1.35, "C–Cl": 1.73}, "neighbours": {"C1": "1 O at 1.23 Å and 2 C at 1.47 and 1.49 Å", "C2, C3, C5, C7, C9, C10, C11, C12, C13 and C15": "1 H at 1.08 to 1.09 Å and 2 C at 1.35 to 1.47 Å (C–C–C 119 to 126°)", "C4 and C14": "2 C at 1.38 to 1.39 Å (122° apart) and 1 Cl at 1.73 to 1.74 Å", "C6 and C8": "3 C at 1.40 to 1.49 Å", "H1, H2, H3, H4, H5, H6, H7, H8, H9 and H10": "1 C at 1.08 to 1.09 Å", "O": "1 C at 1.23 Å", "Cl1 and Cl2": "1 C at 1.73 to 1.74 Å"}, "lowest_mixture_of_other_formulas": [{"formula": "C", "share_of_atoms": 0.482}, {"formula": "CH4", "space_group": "I-43m", "share_of_atoms": 0.268, "formation_energy_eV_per_atom": -0.258, "structure_is_from": "the Materials Project"}, {"formula": "(H3O)Cl", "space_group": "R3m", "share_of_atoms": 0.179, "formation_energy_eV_per_atom": -0.969, "structure_is_from": "the Materials Project"}, {"formula": "HCl", "space_group": "Cmc2_1", "share_of_atoms": 0.071, "formation_energy_eV_per_atom": -0.632, "structure_is_from": "the Materials Project"}], "energy_above_that_mixture_meV_per_atom": 218}, "measured": ["Measured at 110 K: a = 5.888 Å, b = 7.333 Å, c = 14.675 Å, α = 102.82°, β = 95.00° and γ = 92.93° (Jasinski et al., Acta Crystallographica E, 2009; COD 2224102). The relaxed volume is 4.0% smaller. In the measured cell, the relaxed fractional coordinates put every atom but H within 0.05 Å of its measured place, and every H within 0.20 Å. A measured place of H is often rough, above all where it was found with X-rays, which hardly see H and put it too near the atom that it is bonded to."], "notes_on_the_results": {"notes": ["DFT reaches this structure both by itself and after a learned potential has taken the relaxation's first steps. No distortion of lower symmetry was looked for, except any that an order of spins or orbitals brings, so the crystal may be unstable against one.", "The strongest bonds, judged by their lengths, form separate C₁₅H₁₀OCl₂ groups, and the shortest contact between those is H–H at 2.38 Å. Between atoms other than H it is C–O at 3.28 Å.", "No moments survive from a start with parallel spins.", "The band gap is indirect, from the zone-boundary point k = (0.5, −0.5, 0) to the zone-boundary point k = (0.5, −0.5, 0.5). At their nearest, the two edges' k-points lie 0.22 Å⁻¹ apart. The least direct gap lies at the zone-boundary point k = (0.5, −0.5, 0). Here k is in the reciprocal axes of the conventional cell."]}, "run_times": {"relaxation_and_ground_state": ["The learned potential PET-MAD, first guess at the structure, which DFT may not use (56 atoms): 35 s on 4 vCPUs (AMD EPYC).", "r²SCAN+rVV10 single point, 2 runs (56 atoms, spin-polarised): 23 s (18 k-points) and 30 s (24 k-points) on 16 vCPUs (Intel Xeon).", "r²SCAN+rVV10 relaxation, 4 runs (56 atoms): from 14 s (72 k-points, 2 steps) to 23 s (18 k-points, 14 steps) on 16 vCPUs, summing to 68 s.", "r²SCAN+rVV10 single point with band energies, 2 runs (56 atoms, 24 k-points): 8 s (bands at 22 k-points) and 15 s (bands at 54 k-points) on 16 vCPUs (AMD EPYC).", "Together these used 41 vCPU-minutes."]}}